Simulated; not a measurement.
{"formula": "BaVF5", "space_group": "P2_12_12_1", "property": "refractive index and optical absorption", "method": {"name": "r²SCAN+U by independent particles, moved to HSE06's gap, without excitons, local fields, phonons or spin–orbit coupling", "program": "dft", "known_error": "We have no test on magnets, and in our tests on 54 other crystals with direct gaps over 1.2 eV, it missed the refractive index measured below the gap by 3% on average."}, "notes": ["In a magnet one shift for all transitions is crude, and those within an ion's own shell, which colour many such crystals, are missing.", "The onsets share the error of HSE06's gap. In our tests on 44 magnetic insulators of 3d metals, HSE06 missed the measured gap, mostly an edge of absorption, by 0.7 eV on average, and was usually too wide.", "The remaining notes are on the crystal's structure and ground state.", "In our tests on five chlorides and bromides, the gap in r²SCAN with a U was up to 1.5 eV too narrow. We have tested no fluoride, whose gap may be several eV too narrow.", "r²SCAN+U can choose the wrong magnetic order, or give one to a crystal that really has none."], "caution": "Some of these results are doubtful; see the notes after them.", "values": {"refractive_index_at_long_wavelengths": 1.55, "electronic_permittivity": 2.41, "refractive_index_at_589_nm": 1.56, "refractive_index_at_589_nm_by_polarisation": {"along a": 1.54, "along b": 1.58, "along c": 1.57}, "birefringence_at_long_wavelengths": 0.031, "birefringence_at_589_nm": 0.033, "abbe_number": 75, "onset_of_direct_absorption_at_1_per_μm_eV": 4.96, "onset_above_band_gap_eV": 1.3, "onset_of_direct_absorption_at_10_per_μm_eV": 7.4, "direct_absorption_at_589_nm_per_μm": 0, "efficiency_of_an_ideal_solar_cell_0.5_μm_thick_by_direct_absorption_percent": 0.0}, "structure": {"cell": {"a": 5.07, "b": 5.622, "c": 14.093}, "sites": [["Ba", "4a", 0.2168, 0.1575, 0.1583], ["V", "4a", 0.198, 0.1459, 0.4141], ["F", "4a", -0.0076, 0.8701, 0.0046], ["F", "4a", 0.048, 0.8916, 0.4839], ["F", "4a", 0.0995, 0.6499, 0.1754], ["F", "4a", 0.1464, 0.0742, 0.8289], ["F", "4a", 0.1737, 0.5935, 0.8414]], "relaxed_in": "r²SCAN+U (U = 1 eV on V)", "starting_structure": "a guess, made by putting other elements into another crystal's structure, and relaxing or resizing it with learned potentials"}, "ground_state": {"method": "r²SCAN+U", "program": "dft", "energy_above_hull_meV_per_atom": 0, "magnetic_order": "antiferromagnetic"}, "notes_on_the_results": {"notes": ["Every transition is moved up by 1.81 eV, which makes the least direct gap 3.68 eV, as in HSE06. That is also its band gap, to within 0.02 eV.", "The transition across r²SCAN+U's least direct gap, at Γ, is forbidden or nearly so: its Kane energy 2|p|²/m is under 0.01 eV. No transition at that point up to 3.0 eV higher has a mean Kane energy of 1 eV.", "Direct absorption that is under 1 per μm, but can still matter in a thick piece, begins at the least direct gap of 3.68 eV.", "Some polarisation reaches 1 per μm at 4.95 eV, but from 5.13 to 6.23 eV none does, and only at 6.26 eV do they all. By axis, it is first reached at 4.95 eV along a, 6.26 eV along b and 4.96 eV along c. In between, the strongest absorption falls back to 0.00 per μm, at 5.29 eV.", "Up to 11 eV, the mean ε₂, smoothed, has peaks of 0.20 at 6.4 eV and 0.64 at 7.6 eV.", "A weaker band lies below the main absorption, and the onset at 1 per μm may be either's."]}, "run_times": {"this_property": ["HSE06 single point with band energies (28 atoms, 18 k-points, bands at 7 k-points, spin-polarised): 3.2 min on 16 vCPUs (AMD EPYC).", "r²SCAN+U single point with independent-particle optics, 2 runs (28 atoms, 100 k-points, spin-polarised): 3.2 min (1 k-point for the optics, 81 empty bands) and 42 min (126 empty bands) on 16 vCPUs (AMD EPYC).", "Together these used 13 vCPU-hours."]}}